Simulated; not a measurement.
{"material": "amorphous SiO₂/largely crystalline HfO₂ with an oxide layer of 75% P and 25% Dy", "family": "dipole layers between amorphous silica and largely crystalline hafnia", "design": {"dopant": "Dy", "codopant": "P", "share": 75}, "added_cations_1e14_per_cm2": {"Dy": 1.81, "P": 5.44}, "method": "Learned potentials made this structure. NEP89 quenched the two films, and PET-MAD relaxed them, and then, with every mass set to 25 u, melted the middle of the stack at 5000 K, held it at 3200 K for 4.5 ps, cooled it to 1400 K in 9 ps and then to 100 K, and relaxed it. r²SCAN in our DFT code at 500 eV (PAW, Γ point, dipole correction) then relaxed it for up to 12 steps, towards 0.12 eV/Å. Atoms tagged 0 stayed where the potentials put them, and those tagged 2 moved as one body. The undoped stacks' and crystalline oxides' values were calculated beforehand in our DFT code, with the same PAW files. A threshold shift is the vacuum step of a blank, which is the same stack with a layer of HfO₂, less this stack's. The learned potential is poor for open 4f shells, so it melted Y in place of Dy, and only the DFT relaxation tells the two apart. There Dy is trivalent, with its 4f electrons held in the core, so their levels are left out of the gap. In trials with P alone, no chain of bonds joined the silica to the hafnia in 3 of 16 cells. The shift of such a cell is that of two separate faces with the oxide between them, and not of a bonded gate stack.", "check_against_measurements": "This method missed its check: for six elements, differences between mean shifts were 0.32 V off, where 0.25 was allowed and predicting no change gives 0.44. That supports a large change's direction, and not its size. The other quantities are unchecked. Measured with Dy alone, in other stacks: about −0.25 V from a 1 nm cap, of which an unknown share reached the interface (Van Elshocht et al., Journal of Vacuum Science and Technology B 27, 209, 2009). No measured shift was compared for P.", "limits": "There is no silicon channel, gate metal or fixed charge, and the layer was put at the interface by hand. The potentials have no explicit long-range electrostatics. PET-MAD's energies favour large dipoles more than r²SCAN's do, so it probably exaggerates differences between layers. The slab's free faces can set its gap. The melt's height is fixed by an assumed volume for each oxide, which the added thickness mostly repeats.", "note": "This is one small glass. Its step scatters from glass to glass by 0.6 to 1.2 V, depending on the layer, so only the mean of many is a prediction. A state's shares are as our DFT code divides it among the atoms, and another division would give other shares.", "caution": "Some of these results are doubtful; see the notes after them.", "zero_of_the_shifts": "The blank only adds HfO₂ to HfO₂, which should shift nothing, yet its vacuum step lies 0.26 ± 0.05 V from that of the stack with no layer, for an unknown cause. So the zero of these shifts is unsure by about that much, and those from the blank were mostly more negative than the measured ones.", "threshold_shift_of_all_cells_V": {"mean": -0.463, "standard_error": 0.103, "cells": 126, "mean_from_the_stack_with_no_layer": -0.189}, "r2SCAN": {"vacuum_step_hafnia_less_silica_eV": -0.288, "slab_gap_eV": 4.148, "highest_filled_state_shares": {"O": 0.96, "Si": 0.0, "Hf": 0.04, "Dy": 0.0, "P": 0.0}, "lowest_empty_state_shares": {"O": 0.64, "Si": 0.17, "Hf": 0.02, "Dy": 0.14, "P": 0.02}, "threshold_shift_V": -1.57, "largest_force_left_eV_per_angstrom": 0.497, "dopants": {"Dy": {"effective_coordination_number": 5.05, "oxygen_bond_angstrom": 2.249, "share_of_its_oxygens_on_Si": 0.09, "share_of_its_oxygens_on_Hf": 0.27}, "P": {"effective_coordination_number": 3.91, "oxygen_bond_angstrom": 1.543, "share_of_its_oxygens_on_Si": 0.09, "share_of_its_oxygens_on_Hf": 0.57}}, "Si_O_Si_bridges": 46, "oxygens_on_one_Si": 4, "O_O_bonds": 0}, "structure_from_the_learned_potentials": {"cell_angstrom": [10.5, 10.5, 30.0], "elements": "O O Si O Si O O O O O Si Si O O O O O O O Si O O Si O O O O O Si O O O O Si O Si O Si O O Si O O O Si O O O Si O Si Si Si Si Si O O O O O O O O O Si Si Si Si O Si O Si Hf O O O Hf Hf O O O O O O Hf Hf O O O O O O O O O O O O O O O Hf Hf O O Hf Hf O O Hf Hf O O O Hf O O Hf Hf Hf O Hf O O O O O Hf O O Hf Hf O Hf O O O O Hf Hf O O Hf Hf O O O O O O O O Dy Dy O O P O O O P O O O P P P O O P", "tags": "00010011011110000011101100110101000001010110010010111111110011111000000011221221212122212111122122222211211112222122112211212112221121111212111211111111111111111111111111", "positions_angstrom": [[3.497, 2.172, 6.21], [4.709, 10.22, 8.537], [0.591, 2.062, 8.571], [7.585, 2.645, 9.316], [2.102, 1.363, 6.22], [1.678, 7.81, 5.112], [0.741, 2.176, 10.162], [3.833, 4.333, 12.506], [9.574, 1.588, 8.228], [8.733, 0.481, 10.397], [6.898, 4.05, 9.649], [9.22, 5.307, 11.268], [5.544, 3.881, 10.528], [1.025, 2.388, 5.554], [9.637, 4.157, 6.303], [4.038, 8.484, 5.764], [7.383, 0.137, 8.179], [5.687, 0.768, 6.37], [6.066, 5.569, 12.511], [5.402, 4.168, 12.103], [10.226, 5.933, 10.14], [10.448, 8.305, 8.845], [4.709, 0.991, 9.571], [7.825, 5.019, 10.52], [1.365, 6.654, 7.492], [8.922, 6.267, 7.923], [8.358, 7.79, 10.17], [2.389, 7.857, 9.752], [2.509, 8.99, 5.87], [9.224, 9.271, 12.282], [2.26, 10.498, 5.344], [3.076, 5.457, 10.232], [4.19, 7.248, 8.14], [8.236, 1.189, 9.047], [9.948, 6.637, 5.577], [6.011, 10.142, 7.511], [7.526, 5.428, 5.883], [3.721, 6.909, 9.671], [5.747, 3.474, 6.284], [2.896, 1.579, 13.02], [4.978, 2.168, 6.824], [8.133, 6.007, 17.691], [9.621, 3.83, 11.774], [4.911, 2.234, 8.467], [9.001, 5.64, 6.431], [6.861, 8.066, 12.31], [5.216, 6.1, 6.244], [1.629, 1.094, 7.768], [0.301, 2.732, 11.612], [0.963, 3.523, 7.931], [5.565, 7.102, 12.147], [9.461, 7.07, 9.211], [6.149, 1.248, 12.223], [2.538, 5.002, 11.704], [8.392, 7.937, 11.805], [4.338, 7.561, 13.019], [2.657, 9.634, 12.567], [1.576, 3.69, 12.022], [6.573, 4.87, 8.337], [2.074, 9.091, 7.422], [7.608, 0.812, 12.708], [5.972, 1.096, 10.604], [10.229, 1.385, 12.374], [4.946, 0.235, 12.733], [9.004, 0.36, 11.974], [6.244, 4.941, 6.73], [4.938, 7.596, 6.772], [1.471, 7.997, 8.418], [6.199, 8.6, 7.044], [1.042, 6.544, 5.893], [1.518, 5.007, 5.61], [0.704, 3.779, 6.329], [9.65, 9.215, 20.801], [8.469, 2.859, 17.309], [6.332, 6.55, 23.073], [9.832, 4.027, 22.883], [6.174, 3.791, 20.821], [8.082, 5.435, 23.365], [8.077, 9.314, 24.819], [8.131, 0.01, 21.204], [6.332, 4.026, 22.881], [6.106, 1.479, 17.872], [2.831, 6.55, 23.075], [10.173, 1.97, 19.322], [4.581, 5.436, 23.365], [1.08, 0.187, 23.351], [8.084, 6.875, 24.885], [7.902, 7.977, 21.05], [9.83, 1.307, 23.065], [4.611, 9.996, 18.813], [7.101, 10.144, 18.92], [9.14, 7.999, 16.076], [2.849, 5.199, 19.269], [4.579, 9.315, 24.823], [4.581, 6.874, 24.888], [0.976, 5.307, 21.155], [6.328, 9.278, 22.87], [4.579, 4.061, 24.834], [9.831, 6.552, 23.063], [4.579, 1.619, 24.88], [9.832, 9.281, 22.868], [6.332, 8.025, 24.456], [4.592, 6.475, 19.5], [4.652, 10.489, 21.299], [2.831, 9.276, 22.869], [8.058, 6.402, 19.727], [10.056, 3.679, 20.806], [1.27, 2.759, 21.011], [7.855, 2.739, 20.25], [1.08, 5.435, 23.364], [9.832, 8.023, 24.45], [1.082, 4.061, 24.836], [1.08, 1.619, 24.882], [3.336, 7.428, 15.415], [2.831, 8.024, 24.456], [2.83, 1.302, 23.064], [0.559, 6.722, 17.25], [9.428, 4.56, 17.2], [9.831, 2.768, 24.463], [6.331, 2.768, 24.461], [4.526, 5.259, 21.284], [2.488, 7.796, 13.665], [8.08, 4.061, 24.838], [0.838, 3.652, 17.425], [2.829, 4.026, 22.88], [2.36, 7.874, 19.586], [9.86, 4.896, 19.187], [4.579, 0.186, 23.349], [1.076, 6.874, 24.885], [6.33, 1.302, 23.067], [8.073, 1.559, 18.729], [2.901, 3.849, 20.789], [8.081, 1.619, 24.884], [2.982, 9.566, 20.549], [1.042, 9.97, 21.257], [6.227, 5.184, 19.441], [4.536, 2.778, 20.487], [1.08, 9.314, 24.822], [1.114, 6.391, 19.26], [8.081, 0.189, 23.35], [8.148, 5.099, 21.274], [4.574, 8.017, 20.795], [6.267, 9.174, 20.677], [2.831, 2.768, 24.459], [1.964, 6.217, 12.576], [4.402, 6.523, 17.442], [3.482, 0.734, 10.696], [9.829, 5.625, 15.474], [9.956, 7.457, 19.804], [0.769, 7.636, 14.822], [6.423, 7.642, 19.031], [9.025, 6.519, 12.345], [2.867, 3.273, 14.448], [7.032, 7.695, 16.78], [5.753, 6.612, 15.4], [5.87, 2.76, 12.802], [3.434, 0.4, 12.276], [0.62, 1.159, 17.159], [3.802, 4.986, 15.437], [5.025, 7.166, 10.587], [5.798, 10.471, 17.993], [6.001, 9.688, 16.706], [10.0, 10.177, 18.849], [2.801, 2.322, 16.456], [10.321, 7.052, 15.888], [0.547, 0.808, 18.736], [1.294, 2.492, 16.55], [0.809, 2.728, 15.113], [1.957, 0.547, 19.173], [4.335, 6.344, 15.915]]}, "structure_after_r2SCAN": {"cell_angstrom": [10.5, 10.5, 30.0], "elements": "O O Si O Si O O O O O Si Si O O O O O O O Si O O Si O O O O O Si O O O O Si O Si O Si O O Si O O O Si O O O Si O Si Si Si Si Si O O O O O O O O O Si Si Si Si O Si O Si Hf O O O Hf Hf O O O O O O Hf Hf O O O O O O O O O O O O O O O Hf Hf O O Hf Hf O O Hf Hf O O O Hf O O Hf Hf Hf O Hf O O O O O Hf O O Hf Hf O Hf O O O O Hf Hf O O Hf Hf O O O O O O O O Dy Dy O O P O O O P O O O P P P O O P", "tags": "00010011011110000011101100110101000001010110010010111111110011111000000011221221212122212111122122222211211112222122112211212112221121111212111211111111111111111111111111", "positions_angstrom": [[3.497, 2.172, 6.21], [4.709, 10.22, 8.537], [0.591, 2.062, 8.571], [7.573, 2.646, 9.289], [2.102, 1.363, 6.22], [1.678, 7.81, 5.112], [0.673, 2.077, 10.156], [3.814, 4.406, 12.559], [9.574, 1.588, 8.228], [8.709, 0.508, 10.412], [6.901, 4.049, 9.652], [9.231, 5.316, 11.285], [5.543, 3.877, 10.53], [1.025, 2.388, 5.554], [9.637, 4.157, 6.303], [4.038, 8.484, 5.764], [7.383, 0.137, 8.179], [5.687, 0.768, 6.37], [6.055, 5.617, 12.479], [5.365, 4.225, 12.087], [10.212, 5.942, 10.133], [10.448, 8.305, 8.845], [4.715, 1.002, 9.57], [7.841, 4.988, 10.534], [1.365, 6.654, 7.492], [8.922, 6.267, 7.923], [8.345, 7.808, 10.148], [2.401, 7.851, 9.746], [2.509, 8.99, 5.87], [9.205, 9.303, 12.262], [2.26, 10.498, 5.344], [3.159, 5.466, 10.227], [4.19, 7.248, 8.14], [8.236, 1.189, 9.047], [9.948, 6.637, 5.577], [6.011, 10.142, 7.511], [7.526, 5.428, 5.883], [3.754, 6.916, 9.673], [5.747, 3.474, 6.284], [2.976, 1.692, 13.035], [4.978, 2.168, 6.824], [8.04, 6.573, 17.403], [9.655, 3.855, 11.815], [4.911, 2.234, 8.467], [9.001, 5.64, 6.431], [6.843, 8.13, 12.266], [5.216, 6.1, 6.244], [1.629, 1.094, 7.768], [0.322, 2.742, 11.595], [0.963, 3.523, 7.931], [5.564, 7.151, 12.085], [9.453, 7.076, 9.212], [6.138, 1.283, 12.226], [2.528, 5.009, 11.678], [8.376, 7.971, 11.783], [4.236, 7.63, 12.782], [2.609, 9.76, 12.509], [1.623, 3.689, 11.726], [6.573, 4.87, 8.337], [2.074, 9.091, 7.422], [7.604, 0.881, 12.713], [5.975, 1.122, 10.607], [10.231, 1.411, 12.393], [4.942, 0.26, 12.724], [9.004, 0.398, 11.987], [6.244, 4.941, 6.73], [4.938, 7.596, 6.772], [1.471, 7.997, 8.418], [6.199, 8.6, 7.044], [1.042, 6.544, 5.893], [1.518, 5.007, 5.61], [0.704, 3.779, 6.329], [9.641, 9.816, 20.487], [8.324, 3.401, 17.026], [6.306, 7.155, 22.751], [9.806, 4.632, 22.561], [6.129, 4.384, 20.517], [8.056, 6.039, 23.043], [8.052, 9.918, 24.497], [8.123, 0.614, 20.836], [6.306, 4.63, 22.559], [5.952, 2.068, 17.425], [2.806, 7.154, 22.752], [10.077, 2.621, 18.971], [4.555, 6.04, 23.043], [1.054, 0.792, 23.029], [8.059, 7.48, 24.563], [7.911, 8.557, 20.786], [9.805, 1.911, 22.743], [4.267, 10.699, 18.328], [6.776, 10.815, 18.709], [9.029, 8.526, 15.741], [2.835, 5.809, 18.91], [4.553, 9.919, 24.501], [4.556, 7.479, 24.566], [0.956, 5.905, 20.812], [6.303, 9.883, 22.547], [4.554, 4.666, 24.512], [9.806, 7.157, 22.741], [4.553, 2.224, 24.558], [9.806, 9.886, 22.545], [6.306, 8.629, 24.133], [4.568, 7.045, 19.198], [4.634, 11.069, 20.936], [2.806, 9.88, 22.547], [8.049, 7.004, 19.434], [10.011, 4.276, 20.492], [1.232, 3.362, 20.663], [7.752, 3.297, 19.929], [1.054, 6.04, 23.042], [9.806, 8.627, 24.128], [1.056, 4.666, 24.514], [1.055, 2.223, 24.56], [3.214, 7.245, 15.153], [2.806, 8.629, 24.134], [2.804, 1.906, 22.741], [0.43, 7.251, 16.939], [9.297, 5.088, 16.931], [9.805, 3.373, 24.141], [6.305, 3.372, 24.139], [4.482, 5.873, 20.96], [2.387, 7.858, 13.457], [8.054, 4.665, 24.515], [0.747, 4.287, 16.94], [2.804, 4.63, 22.558], [2.316, 8.472, 19.199], [9.819, 5.478, 18.869], [4.554, 0.79, 23.027], [1.05, 7.478, 24.563], [6.305, 1.907, 22.745], [7.963, 2.076, 18.452], [2.852, 4.461, 20.464], [8.055, 2.224, 24.561], [2.956, 10.19, 20.122], [1.015, 10.559, 20.907], [6.215, 5.787, 19.161], [4.487, 3.394, 20.165], [1.054, 9.918, 24.5], [1.077, 6.984, 18.918], [8.055, 0.793, 23.028], [8.145, 5.675, 20.953], [4.512, 8.633, 20.424], [6.252, 9.723, 20.434], [2.805, 3.372, 24.137], [1.864, 6.249, 12.446], [4.699, 7.011, 17.104], [3.486, 0.821, 10.686], [9.647, 6.126, 15.191], [9.936, 8.082, 19.456], [0.677, 8.039, 14.528], [6.417, 8.256, 18.77], [8.999, 6.554, 12.322], [3.641, 3.159, 14.704], [6.903, 8.227, 16.498], [5.789, 7.12, 14.966], [5.791, 2.8, 12.839], [3.432, 0.497, 12.27], [0.495, 1.81, 16.78], [4.398, 5.052, 15.399], [5.12, 7.179, 10.492], [5.566, 11.09, 17.656], [5.872, 10.229, 16.429], [9.74, 10.866, 18.448], [2.841, 2.827, 16.689], [10.176, 7.536, 15.593], [0.373, 1.432, 18.345], [1.394, 3.074, 16.306], [1.413, 3.166, 14.783], [1.751, 1.081, 18.776], [4.53, 6.567, 15.633]]}, "notes_on_the_results": {"known_limit": "Where our DFT code holds a lanthanide's 4f shell in the core, it uses pslibrary's PAW files with an added f projector. That projector was set by agreement with VASP, so a repeat in VASP isn't wholly independent. "}, "run_times": ["melt and quench of 2 cells with the learned potential PET-MAD, 64 runs (170 atoms): 3,767 to 6,128 s each on 4 vCPUs (AMD EPYC).", "r²SCAN relaxation in our DFT code, 128 runs (170 atoms): 126 to 942 s each on 16 vCPUs (AMD EPYC, Intel Xeon).", "HSE06 single point in our DFT code, 4 runs (170 atoms): 458 to 932 s each on 16 vCPUs (AMD EPYC, Intel Xeon)."]}